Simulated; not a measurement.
{"formula": "YScAs2", "space_group": "R-3m", "property": "Bader charges", "method": {"name": "r²SCAN, with Bader's analysis of the density", "program": "our DFT code", "known_error": "In our tests on over 100 crystals, our DFT code's and VASP's mean charges of an element differed by 0.01 e in the median, and by about 0.3 e at most, in perchlorates, where our DFT code's match a calculation with all the electrons."}, "notes": ["A Bader charge is not an oxidation state: in a salt it's usually smaller, and in an alloy it also counts how the atoms share the space.", "Our own script averages the atoms' charges, and gives any maximum of the density on a bond between two like atoms of a non-metal or metalloid to those atoms.", "Electrons between the atoms, as in an electride, count as an atom's unless the density has a maximum there."], "structure": {"cell": {"a": 3.999, "c": 19.553}, "sites": [["Y", "3a", 0, 0, 0], ["Sc", "3b", 0, 0, 0.5], ["As", "6c", 0, 0, 0.245]], "relaxed_in": "r²SCAN", "starting_structure": "a calculated one from the Alexandria database"}, "values": {"mean_charges_e": {"Y": 1.81, "Sc": 1.7, "As": -1.75}, "mean_basin_volumes_Å3": {"Y": 15.3, "Sc": 11.3, "As": 31.8}}, "ground_state": {"method": "r²SCAN", "program": "our DFT code", "energy_above_hull_meV_per_atom": 17, "magnetic_order": "none"}, "run_times": {"this_property": ["Our DFT code, r²SCAN single point with Bader charges (4 atoms, 2,704 k-points): 22 s on 4 vCPUs (AMD EPYC)."]}}